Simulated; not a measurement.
{"material": "amorphous Hf₀.₆Sc₀.₄O₁.₃₁N₀.₃₃ on GaN", "family": "amorphous insulators on GaN and silicon carbide", "design": {"channel": "GaN", "host": "Hf", "guest": "Sc", "share": 0.4, "nitrogen": 0.2}, "what": "one periodic stack of amorphous Hf₀.₆Sc₀.₄O₁.₃₁N₀.₃₃ and GaN(0001), with two interfaces", "formula": "Ga120Hf25Sc17H18N135O62", "method": "Quenched from the melt with the learned potential PET-MAD, and partly relaxed in r²SCAN with the channel's inner planes held. The barriers use this stack's line-up, HSE06 edges for the channel, and dielectric-dependent PBE0 edges for the vibrating glass. The channel is two mirrored halves, whose backs are capped with hydrogen and face each other across a gap.", "check_against_measurements": {"summary": "Barriers for holes were compared with 18 photoemission values from three groups, mostly of simple oxides on GaN. A change of insulator within one group's values was 0.63 eV off, against 1.03 eV for predicting no change, but among the metal oxides alone it was hardly better than predicting no change. Barriers for electrons failed the same check (1.6 eV off, no better than no change), and oxynitrides, the interface's own dipole and the other properties are unchecked.", "properties": {"barrier for holes": {"bar": "missed, with an error in a change of 0.63 eV, where 0.5 was allowed and predicting no change gives 1.03", "least_change_taken_as_resolved": "0.65 eV"}}, "failed": {"barrier for electrons": "an error in a change of 1.63 eV, against a bar of 0.50 and 1.60 for predicting no change"}}, "known_limit": "Against 12 measured cases on GaN and SiC, ten of this method's conduction edges were within about 0.8 eV, as often high as low. MgO's was about 3 eV too low, and that of an oxide of Al and Ti 1.5 eV too high. So a change in the barrier for electrons between insulators was no better than predicting none.", "caveats": ["By our own rule, a cell is partly crystallised if its cations' strongest Bragg peak is over half a perfect crystal's. Glassy ones have 0.15 to 0.4 of it, and some lie between.", "The hybrid's gaps of these glasses can miss those of real films by about 2 eV either way. Silica's is 9.9 eV against a measured 8.9 (Afanas'ev and Stesmans, 2000), and MgO's barriers on GaN are 2.3 eV for holes and 0.1 for electrons, against a measured 1.2 and 2.8 (Supardan and colleagues, 2019)."], "against_photoemission": "This very pair wasn't compared. In the check's HfO₂ on GaN, the barrier for holes is 0.31 eV above the median of 2 series of measurements (whose values span 1.3 eV). Nitrogen moves the valence edge, and this design may miss by another amount.", "quench_ps": 13.8, "partly_crystallised": false, "strongest_bragg_peak_of_the_cations": 0.311, "barriers_ev": {"electrons": 1.348, "holes": 0.08}, "r2scan_gap_at_one_k_point_ev": 2.097, "largest_force_left_ev_angstrom": 0.049, "structure_from_learned_potential": {"lattice_angstrom": [[9.567, 5.524, 0.0], [-9.567, 5.524, 0.0], [0.0, 0.0, 44.501]], "sites_fractional": [["Ga", 0.0049, 0.4997, 0.6307], ["Ga", 0.1737, 0.8356, 0.6319], ["Ga", 0.0026, 0.9974, 0.6313], ["Ga", 0.1714, 0.3344, 0.6289], ["Ga", 0.3381, 0.6662, 0.6303], ["Ga", 0.3408, 0.1659, 0.6285], ["Ga", 0.5042, 0.499, 0.6275], ["Ga", 0.673, 0.8347, 0.6286], ["Ga", 0.5053, 0.0006, 0.6286], ["Ga", 0.6747, 0.3346, 0.6315], ["Ga", 0.8433, 0.6667, 0.6292], ["Ga", 0.838, 0.1656, 0.6327], ["N", 0.1708, 0.667, 0.6163], ["N", 0.3379, 0.9987, 0.615], ["N", 0.1699, 0.1654, 0.6167], ["N", 0.3367, 0.4995, 0.6149], ["N", 0.5052, 0.8326, 0.6155], ["N", 0.5071, 0.3332, 0.6158], ["N", 0.6746, 0.6678, 0.616], ["N", 0.8391, 0.0013, 0.6163], ["N", 0.6738, 0.167, 0.6166], ["N", 0.8408, 0.5012, 0.6155], ["N", 0.0067, 0.8351, 0.6162], ["N", 0.0028, 0.3323, 0.6166], ["Ga", 0.1669, 0.6668, 0.5725], ["Ga", 0.3334, 0.9991, 0.5716], ["Ga", 0.1666, 0.1661, 0.5722], ["Ga", 0.3334, 0.5002, 0.5714], ["Ga", 0.5003, 0.833, 0.5717], ["Ga", 0.5015, 0.333, 0.5718], ["Ga", 0.6683, 0.6672, 0.5717], ["Ga", 0.8345, 0.001, 0.5722], ["Ga", 0.6682, 0.1671, 0.5725], ["Ga", 0.8344, 0.5001, 0.572], ["Ga", 0.0014, 0.834, 0.5723], ["Ga", 0.9996, 0.3331, 0.5724], ["N", 0.0, 0.5, 0.5577], ["N", 0.1667, 0.8333, 0.5577], ["N", 0.0, 0.0, 0.5577], ["N", 0.1667, 0.3333, 0.5577], ["N", 0.3333, 0.6667, 0.5577], ["N", 0.3333, 0.1667, 0.5577], ["N", 0.5, 0.5, 0.5577], ["N", 0.6667, 0.8333, 0.5577], ["N", 0.5, 0.0, 0.5577], ["N", 0.6667, 0.3333, 0.5577], ["N", 0.8333, 0.6667, 0.5577], ["N", 0.8333, 0.1667, 0.5577], ["Ga", 0.0, 0.5, 0.5138], ["Ga", 0.1667, 0.8333, 0.5138], ["Ga", 0.0, 0.0, 0.5138], ["Ga", 0.1667, 0.3333, 0.5138], ["Ga", 0.3333, 0.6667, 0.5138], ["Ga", 0.3333, 0.1667, 0.5138], ["Ga", 0.5, 0.5, 0.5138], ["Ga", 0.6667, 0.8333, 0.5138], ["Ga", 0.5, 0.0, 0.5138], ["Ga", 0.6667, 0.3333, 0.5138], ["Ga", 0.8333, 0.6667, 0.5138], ["Ga", 0.8333, 0.1667, 0.5138], ["N", 0.1667, 0.6667, 0.4994], ["N", 0.3333, 1.0, 0.4994], ["N", 0.1667, 0.1667, 0.4994], ["N", 0.3333, 0.5, 0.4994], ["N", 0.5, 0.8333, 0.4994], ["N", 0.5, 0.3333, 0.4994], ["N", 0.6667, 0.6667, 0.4994], ["N", 0.8333, 1.0, 0.4994], ["N", 0.6667, 0.1667, 0.4994], ["N", 0.8333, 0.5, 0.4994], ["N", 0.0, 0.8333, 0.4994], ["N", 1.0, 0.3333, 0.4994], ["Ga", 0.1667, 0.6667, 0.4554], ["Ga", 0.3333, 1.0, 0.4554], ["Ga", 0.1667, 0.1667, 0.4554], ["Ga", 0.3333, 0.5, 0.4554], ["Ga", 0.5, 0.8333, 0.4554], ["Ga", 0.5, 0.3333, 0.4554], ["Ga", 0.6667, 0.6667, 0.4554], ["Ga", 0.8333, 1.0, 0.4554], ["Ga", 0.6667, 0.1667, 0.4554], ["Ga", 0.8333, 0.5, 0.4554], ["Ga", 0.0, 0.8333, 0.4554], ["Ga", 1.0, 0.3333, 0.4554], ["N", 0.0, 0.5, 0.441], ["N", 0.1667, 0.8333, 0.441], ["N", 0.0, 0.0, 0.441], ["N", 0.1667, 0.3333, 0.441], ["N", 0.3333, 0.6667, 0.441], ["N", 0.3333, 0.1667, 0.441], ["N", 0.5, 0.5, 0.441], ["N", 0.6667, 0.8333, 0.441], ["N", 0.5, 0.0, 0.441], ["N", 0.6667, 0.3333, 0.441], ["N", 0.8333, 0.6667, 0.441], ["N", 0.8333, 0.1667, 0.441], ["Ga", 0.0, 0.5, 0.397], ["Ga", 0.1667, 0.8333, 0.397], ["Ga", 0.0, 0.0, 0.397], ["Ga", 0.1667, 0.3333, 0.397], ["Ga", 0.3333, 0.6667, 0.397], ["Ga", 0.3333, 0.1667, 0.397], ["Ga", 0.5, 0.5, 0.397], ["Ga", 0.6667, 0.8333, 0.397], ["Ga", 0.5, 0.0, 0.397], ["Ga", 0.6667, 0.3333, 0.397], ["Ga", 0.8333, 0.6667, 0.397], ["Ga", 0.8333, 0.1667, 0.397], ["N", 0.1667, 0.6667, 0.3827], ["N", 0.3333, 1.0, 0.3827], ["N", 0.1667, 0.1667, 0.3827], ["N", 0.3333, 0.5, 0.3827], ["N", 0.5, 0.8333, 0.3827], ["N", 0.5, 0.3333, 0.3827], ["N", 0.6667, 0.6667, 0.3827], ["N", 0.8333, 1.0, 0.3827], ["N", 0.6667, 0.1667, 0.3827], ["N", 0.8333, 0.5, 0.3827], ["N", 0.0, 0.8333, 0.3827], ["N", 1.0, 0.3333, 0.3827], ["H", 0.3333, 1.0, 0.3597], ["H", 0.1667, 0.1667, 0.3597], ["H", 0.3333, 0.5, 0.3597], ["H", 0.5, 0.8333, 0.3597], ["H", 0.6667, 0.6667, 0.3597], ["H", 0.6667, 0.1667, 0.3597], ["H", 0.8333, 0.5, 0.3597], ["H", 0.0, 0.8333, 0.3597], ["H", 1.0, 0.3333, 0.3597], ["Ga", 0.9955, 0.5057, 0.0012], ["Ga", 0.1638, 0.8354, 0.9998], ["Ga", 0.9986, 0.0041, 0.0006], ["Ga", 0.1674, 0.3353, 0.003], ["Ga", 0.331, 0.6706, 0.9995], ["Ga", 0.3327, 0.1696, 0.9993], ["Ga", 0.4979, 0.5065, 0.0004], ["Ga", 0.6661, 0.839, 0.999], ["Ga", 0.5004, 0.0056, 0.999], ["Ga", 0.665, 0.3404, 0.9999], ["Ga", 0.8308, 0.6742, 0.003], ["Ga", 0.8323, 0.1733, 0.0001], ["N", 0.1648, 0.6717, 0.0148], ["N", 0.332, 0.0026, 0.0136], ["N", 0.1661, 0.1673, 0.0146], ["N", 0.3324, 0.5035, 0.0154], ["N", 0.4997, 0.839, 0.0135], ["N", 0.4969, 0.337, 0.0136], ["N", 0.6633, 0.6732, 0.0153], ["N", 0.8324, 0.005, 0.0139], ["N", 0.6654, 0.1732, 0.0139], ["N", 0.8294, 0.505, 0.015], ["N", 0.0005, 0.8394, 0.0149], ["N", 0.9992, 0.3373, 0.0146], ["Ga", 0.1669, 0.6676, 0.0584], ["Ga", 0.3333, 0.0002, 0.0579], ["Ga", 0.167, 0.1664, 0.0587], ["Ga", 0.3338, 0.501, 0.0588], ["Ga", 0.5001, 0.8341, 0.0578], ["Ga", 0.4996, 0.3338, 0.058], ["Ga", 0.6657, 0.6677, 0.0588], ["Ga", 0.8329, 0.0003, 0.0582], ["Ga", 0.6662, 0.1673, 0.0581], ["Ga", 0.8327, 0.5001, 0.0588], ["Ga", 0.0009, 0.8344, 0.0588], ["Ga", 0.9995, 0.3336, 0.0586], ["N", 0.0, 0.5, 0.0727], ["N", 0.1667, 0.8333, 0.0727], ["N", 0.0, 0.0, 0.0727], ["N", 0.1667, 0.3333, 0.0727], ["N", 0.3333, 0.6667, 0.0727], ["N", 0.3333, 0.1667, 0.0727], ["N", 0.5, 0.5, 0.0727], ["N", 0.6667, 0.8333, 0.0727], ["N", 0.5, 0.0, 0.0727], ["N", 0.6667, 0.3333, 0.0727], ["N", 0.8333, 0.6667, 0.0727], ["N", 0.8333, 0.1667, 0.0727], ["Ga", 0.0, 0.5, 0.1167], ["Ga", 0.1667, 0.8333, 0.1167], ["Ga", 0.0, 0.0, 0.1167], ["Ga", 0.1667, 0.3333, 0.1167], ["Ga", 0.3333, 0.6667, 0.1167], ["Ga", 0.3333, 0.1667, 0.1167], ["Ga", 0.5, 0.5, 0.1167], ["Ga", 0.6667, 0.8333, 0.1167], ["Ga", 0.5, 0.0, 0.1167], ["Ga", 0.6667, 0.3333, 0.1167], ["Ga", 0.8333, 0.6667, 0.1167], ["Ga", 0.8333, 0.1667, 0.1167], ["N", 0.1667, 0.6667, 0.1311], ["N", 0.3333, 1.0, 0.1311], ["N", 0.1667, 0.1667, 0.1311], ["N", 0.3333, 0.5, 0.1311], ["N", 0.5, 0.8333, 0.1311], ["N", 0.5, 0.3333, 0.1311], ["N", 0.6667, 0.6667, 0.1311], ["N", 0.8333, 1.0, 0.1311], ["N", 0.6667, 0.1667, 0.1311], ["N", 0.8333, 0.5, 0.1311], ["N", 0.0, 0.8333, 0.1311], ["N", 1.0, 0.3333, 0.1311], ["Ga", 0.1667, 0.6667, 0.1751], ["Ga", 0.3333, 1.0, 0.1751], ["Ga", 0.1667, 0.1667, 0.1751], ["Ga", 0.3333, 0.5, 0.1751], ["Ga", 0.5, 0.8333, 0.1751], ["Ga", 0.5, 0.3333, 0.1751], ["Ga", 0.6667, 0.6667, 0.1751], ["Ga", 0.8333, 1.0, 0.1751], ["Ga", 0.6667, 0.1667, 0.1751], ["Ga", 0.8333, 0.5, 0.1751], ["Ga", 0.0, 0.8333, 0.1751], ["Ga", 1.0, 0.3333, 0.1751], ["N", 0.0, 0.5, 0.1895], ["N", 0.1667, 0.8333, 0.1895], ["N", 0.0, 0.0, 0.1895], ["N", 0.1667, 0.3333, 0.1895], ["N", 0.3333, 0.6667, 0.1895], ["N", 0.3333, 0.1667, 0.1895], ["N", 0.5, 0.5, 0.1895], ["N", 0.6667, 0.8333, 0.1895], ["N", 0.5, 0.0, 0.1895], ["N", 0.6667, 0.3333, 0.1895], ["N", 0.8333, 0.6667, 0.1895], ["N", 0.8333, 0.1667, 0.1895], ["Ga", 0.0, 0.5, 0.2334], ["Ga", 0.1667, 0.8333, 0.2334], ["Ga", 0.0, 0.0, 0.2334], ["Ga", 0.1667, 0.3333, 0.2334], ["Ga", 0.3333, 0.6667, 0.2334], ["Ga", 0.3333, 0.1667, 0.2334], ["Ga", 0.5, 0.5, 0.2334], ["Ga", 0.6667, 0.8333, 0.2334], ["Ga", 0.5, 0.0, 0.2334], ["Ga", 0.6667, 0.3333, 0.2334], ["Ga", 0.8333, 0.6667, 0.2334], ["Ga", 0.8333, 0.1667, 0.2334], ["N", 0.1667, 0.6667, 0.2478], ["N", 0.3333, 1.0, 0.2478], ["N", 0.1667, 0.1667, 0.2478], ["N", 0.3333, 0.5, 0.2478], ["N", 0.5, 0.8333, 0.2478], ["N", 0.5, 0.3333, 0.2478], ["N", 0.6667, 0.6667, 0.2478], ["N", 0.8333, 1.0, 0.2478], ["N", 0.6667, 0.1667, 0.2478], ["N", 0.8333, 0.5, 0.2478], ["N", 0.0, 0.8333, 0.2478], ["N", 1.0, 0.3333, 0.2478], ["H", 0.3333, 1.0, 0.2708], ["H", 0.1667, 0.1667, 0.2708], ["H", 0.3333, 0.5, 0.2708], ["H", 0.5, 0.8333, 0.2708], ["H", 0.6667, 0.6667, 0.2708], ["H", 0.6667, 0.1667, 0.2708], ["H", 0.8333, 0.5, 0.2708], ["H", 0.0, 0.8333, 0.2708], ["H", 1.0, 0.3333, 0.2708], ["O", 0.5191, 0.4086, 0.8354], ["Hf", 0.18, 0.6748, 0.697], ["N", 0.6588, 0.3096, 0.7759], ["Hf", 0.2606, 0.6946, 0.8774], ["N", 0.8209, 0.6636, 0.8478], ["O", 0.0312, 0.1515, 0.723], ["O", 0.4979, 0.0325, 0.9574], ["O", 0.0092, 0.3407, 0.8443], ["O", 0.1886, 0.494, 0.721], ["O", 0.3048, 0.7199, 0.7786], ["N", 0.9844, 0.0222, 0.7919], ["O", 0.4653, 0.7826, 0.8962], ["O", 0.8747, 0.6425, 0.9117], ["O", 0.9906, 0.0073, 0.9575], ["Hf", 0.0081, 0.215, 0.8071], ["O", 0.8187, 0.1683, 0.9582], ["O", 0.1542, 0.9148, 0.7799], ["Sc", 0.8485, 0.9962, 0.7029], ["N", 0.515, 0.6631, 0.722], ["Hf", 0.6831, 0.6568, 0.6936], ["O", 0.6714, 0.857, 0.9562], ["O", 0.1299, 0.7438, 0.8183], ["O", 0.8262, 0.6982, 0.9618], ["O", 0.2066, 0.5173, 0.9016], ["O", 0.6683, 0.3616, 0.9576], ["Sc", 0.4352, 0.7098, 0.8183], ["Hf", 0.6564, 0.7059, 0.7585], ["O", 0.3475, 0.213, 0.7755], ["N", 0.7941, 0.1497, 0.7906], ["Sc", 0.1007, 0.696, 0.7684], ["O", 0.5091, 0.5147, 0.669], ["O", 0.5901, 0.8238, 0.7815], ["Hf", 0.5215, 0.3297, 0.746], ["O", 0.3167, 0.1609, 0.9569], ["O", 0.4975, 0.1374, 0.9037], ["O", 0.3826, 0.8469, 0.8433], ["Sc", 0.0108, 0.3213, 0.6982], ["O", 0.5208, 0.5332, 0.9591], ["O", 0.9041, 0.0614, 0.8449], ["Hf", 0.1896, 0.2024, 0.9289], ["O", 0.6036, 0.6285, 0.906], ["O", 0.713, 0.3537, 0.6708], ["O", 0.1535, 0.853, 0.9573], ["O", 0.0623, 0.4829, 0.7849], ["O", 0.3387, 0.1501, 0.6701], ["O", 0.5006, 0.9895, 0.6705], ["Sc", 0.053, 0.0466, 0.8714], ["Hf", 0.7184, 0.1911, 0.7491], ["Hf", 0.8426, 0.5091, 0.8771], ["O", 0.6611, 0.993, 0.7276], ["N", 0.0283, 0.6683, 0.7248], ["Hf", 0.5105, 0.8328, 0.695], ["O", 0.1629, 0.2952, 0.7758], ["O", 0.6843, 0.8373, 0.6719], ["O", 0.7783, 0.761, 0.7966], ["O", 0.6264, 0.798, 0.8417], ["O", 0.2927, 0.8727, 0.8981], ["O", 0.187, 0.0173, 0.7215], ["Hf", 0.1424, 0.1004, 0.7607], ["O", 0.8524, 0.6669, 0.6724], ["Sc", 0.4659, 0.8844, 0.7602], ["N", 0.1807, 0.8379, 0.6743], ["Sc", 0.4985, 0.7005, 0.9338], ["Hf", 0.6762, 0.5322, 0.9358], ["N", 0.3553, 0.84, 0.7206], ["Sc", 0.0066, 0.5244, 0.8237], ["Sc", 0.3575, 0.3561, 0.8057], ["O", 0.0481, 0.5945, 0.869], ["N", 0.3115, 0.2919, 0.8924], ["O", 0.1824, 0.3349, 0.6718], ["O", 0.1698, 0.33, 0.9603], ["N", 0.7804, 0.3954, 0.8354], ["Hf", 0.9818, 0.8276, 0.8108], ["Hf", 0.4717, 0.2812, 0.8731], ["N", 0.3209, 0.6507, 0.9579], ["Sc", 0.5161, 0.9778, 0.8792], ["Hf", 0.147, 0.4884, 0.9435], ["Hf", 0.6507, 0.197, 0.8144], ["O", 0.3472, 0.3281, 0.7202], ["N", 0.8139, 0.8065, 0.7252], ["Hf", 0.2982, 0.9478, 0.8191], ["O", 0.0043, 0.9902, 0.6739], ["N", 0.0175, 0.189, 0.9019], ["Hf", 0.3287, 0.9991, 0.933], ["O", 0.1516, 0.0101, 0.9111], ["O", 0.3881, 0.5407, 0.7937], ["Sc", 0.0135, 0.826, 0.7023], ["O", 0.5858, 0.5066, 0.7746], ["O", 0.4467, 0.1269, 0.8426], ["N", 0.3499, 0.6641, 0.6726], ["O", 0.6777, 0.0927, 0.85], ["Hf", 0.9804, 0.8317, 0.9317], ["O", 0.2945, 0.572, 0.8473], ["O", 0.8332, 0.335, 0.8993], ["Sc", 0.6818, 0.2106, 0.9324], ["Hf", 0.3571, 0.4989, 0.6978], ["Sc", 0.2314, 0.5055, 0.7662], ["Hf", 0.8623, 0.1983, 0.874], ["Sc", 0.7607, 0.94, 0.8096], ["O", 0.8662, 0.3325, 0.7243], ["Hf", 0.3612, 0.0123, 0.6979], ["O", 0.8688, 0.1572, 0.6738], ["O", 0.1314, 0.9629, 0.8411], ["O", 0.6683, 0.4942, 0.7189], ["Sc", 0.1873, 0.1667, 0.6922], ["Sc", 0.2019, 0.3808, 0.8689], ["O", 0.7054, 0.0564, 0.9057], ["Hf", 0.7234, 0.7453, 0.8728], ["O", 0.191, 0.2567, 0.8341], ["O", 0.0171, 0.4938, 0.6736], ["N", 0.8733, 0.8949, 0.9002], ["O", 0.5208, 0.1579, 0.7269], ["Hf", 0.8327, 0.0188, 0.9323], ["O", 0.9107, 0.6231, 0.7905], ["O", 0.6406, 0.4156, 0.8963], ["Hf", 0.7176, 0.518, 0.8107], ["O", 0.4726, 0.0172, 0.7914], ["O", 0.9939, 0.5042, 0.9602], ["Sc", 0.8373, 0.4804, 0.6998]]}, "structure_after_r2scan": {"lattice_angstrom": [[9.567, 5.524, 0.0], [-9.567, 5.524, 0.0], [0.0, 0.0, 44.501]], "sites_fractional": [["Ga", 0.0027, 0.4964, 0.6308], ["Ga", 0.171, 0.8324, 0.6323], ["Ga", 0.0003, 0.994, 0.6314], ["Ga", 0.1693, 0.331, 0.629], ["Ga", 0.3359, 0.6629, 0.6307], ["Ga", 0.3384, 0.1626, 0.6289], ["Ga", 0.5018, 0.4959, 0.6278], ["Ga", 0.6711, 0.8319, 0.6291], ["Ga", 0.5032, 0.998, 0.629], ["Ga", 0.6725, 0.3316, 0.6317], ["Ga", 0.8409, 0.6636, 0.6295], ["Ga", 0.8363, 0.1624, 0.6327], ["N", 0.1687, 0.664, 0.6164], ["N", 0.3362, 0.996, 0.6151], ["N", 0.168, 0.1622, 0.6166], ["N", 0.3349, 0.4964, 0.615], ["N", 0.5038, 0.8304, 0.6157], ["N", 0.5048, 0.3302, 0.6158], ["N", 0.6724, 0.6649, 0.6161], ["N", 0.8372, 0.9982, 0.6163], ["N", 0.672, 0.1642, 0.6167], ["N", 0.8389, 0.4984, 0.6156], ["N", 0.0042, 0.832, 0.6162], ["N", 0.0012, 0.3295, 0.6166], ["Ga", 0.1666, 0.6666, 0.5727], ["Ga", 0.3332, 0.9987, 0.5719], ["Ga", 0.1664, 0.1657, 0.5724], ["Ga", 0.3331, 0.4999, 0.5716], ["Ga", 0.5002, 0.8329, 0.572], ["Ga", 0.5011, 0.3326, 0.572], ["Ga", 0.6681, 0.667, 0.572], ["Ga", 0.8343, 0.0006, 0.5724], ["Ga", 0.6679, 0.1667, 0.5727], ["Ga", 0.8342, 0.4998, 0.5722], ["Ga", 0.0011, 0.8335, 0.5725], ["Ga", 0.9995, 0.3329, 0.5725], ["N", 0.0, 0.5, 0.5577], ["N", 0.1667, 0.8333, 0.5577], ["N", 0.0, 0.0, 0.5577], ["N", 0.1667, 0.3333, 0.5577], ["N", 0.3333, 0.6667, 0.5577], ["N", 0.3333, 0.1667, 0.5577], ["N", 0.5, 0.5, 0.5577], ["N", 0.6667, 0.8333, 0.5577], ["N", 0.5, 0.0, 0.5577], ["N", 0.6667, 0.3333, 0.5577], ["N", 0.8333, 0.6667, 0.5577], ["N", 0.8333, 0.1667, 0.5577], ["Ga", 0.0, 0.5, 0.5138], ["Ga", 0.1667, 0.8333, 0.5138], ["Ga", 0.0, 0.0, 0.5138], ["Ga", 0.1667, 0.3333, 0.5138], ["Ga", 0.3333, 0.6667, 0.5138], ["Ga", 0.3333, 0.1667, 0.5138], ["Ga", 0.5, 0.5, 0.5138], ["Ga", 0.6667, 0.8333, 0.5138], ["Ga", 0.5, 0.0, 0.5138], ["Ga", 0.6667, 0.3333, 0.5138], ["Ga", 0.8333, 0.6667, 0.5138], ["Ga", 0.8333, 0.1667, 0.5138], ["N", 0.1667, 0.6667, 0.4994], ["N", 0.3333, 1.0, 0.4994], ["N", 0.1667, 0.1667, 0.4994], ["N", 0.3333, 0.5, 0.4994], ["N", 0.5, 0.8333, 0.4994], ["N", 0.5, 0.3333, 0.4994], ["N", 0.6667, 0.6667, 0.4994], ["N", 0.8333, 1.0, 0.4994], ["N", 0.6667, 0.1667, 0.4994], ["N", 0.8333, 0.5, 0.4994], ["N", 0.0, 0.8333, 0.4994], ["N", 1.0, 0.3333, 0.4994], ["Ga", 0.1667, 0.6667, 0.4554], ["Ga", 0.3333, 1.0, 0.4554], ["Ga", 0.1667, 0.1667, 0.4554], ["Ga", 0.3333, 0.5, 0.4554], ["Ga", 0.5, 0.8333, 0.4554], ["Ga", 0.5, 0.3333, 0.4554], ["Ga", 0.6667, 0.6667, 0.4554], ["Ga", 0.8333, 1.0, 0.4554], ["Ga", 0.6667, 0.1667, 0.4554], ["Ga", 0.8333, 0.5, 0.4554], ["Ga", 0.0, 0.8333, 0.4554], ["Ga", 1.0, 0.3333, 0.4554], ["N", 0.0, 0.5, 0.441], ["N", 0.1667, 0.8333, 0.441], ["N", 0.0, 0.0, 0.441], ["N", 0.1667, 0.3333, 0.441], ["N", 0.3333, 0.6667, 0.441], ["N", 0.3333, 0.1667, 0.441], ["N", 0.5, 0.5, 0.441], ["N", 0.6667, 0.8333, 0.441], ["N", 0.5, 0.0, 0.441], ["N", 0.6667, 0.3333, 0.441], ["N", 0.8333, 0.6667, 0.441], ["N", 0.8333, 0.1667, 0.441], ["Ga", 0.0, 0.5, 0.397], ["Ga", 0.1667, 0.8333, 0.397], ["Ga", 0.0, 0.0, 0.397], ["Ga", 0.1667, 0.3333, 0.397], ["Ga", 0.3333, 0.6667, 0.397], ["Ga", 0.3333, 0.1667, 0.397], ["Ga", 0.5, 0.5, 0.397], ["Ga", 0.6667, 0.8333, 0.397], ["Ga", 0.5, 0.0, 0.397], ["Ga", 0.6667, 0.3333, 0.397], ["Ga", 0.8333, 0.6667, 0.397], ["Ga", 0.8333, 0.1667, 0.397], ["N", 0.1667, 0.6667, 0.3827], ["N", 0.3333, 1.0, 0.3827], ["N", 0.1667, 0.1667, 0.3827], ["N", 0.3333, 0.5, 0.3827], ["N", 0.5, 0.8333, 0.3827], ["N", 0.5, 0.3333, 0.3827], ["N", 0.6667, 0.6667, 0.3827], ["N", 0.8333, 1.0, 0.3827], ["N", 0.6667, 0.1667, 0.3827], ["N", 0.8333, 0.5, 0.3827], ["N", 0.0, 0.8333, 0.3827], ["N", 1.0, 0.3333, 0.3827], ["H", 0.3333, 1.0, 0.3597], ["H", 0.1667, 0.1667, 0.3597], ["H", 0.3333, 0.5, 0.3597], ["H", 0.5, 0.8333, 0.3597], ["H", 0.6667, 0.6667, 0.3597], ["H", 0.6667, 0.1667, 0.3597], ["H", 0.8333, 0.5, 0.3597], ["H", 0.0, 0.8333, 0.3597], ["H", 1.0, 0.3333, 0.3597], ["Ga", 0.9941, 0.5049, 0.0012], ["Ga", 0.1618, 0.8342, 0.9998], ["Ga", 0.9962, 0.0023, 0.0004], ["Ga", 0.1658, 0.3339, 0.0027], ["Ga", 0.3283, 0.668, 0.9992], ["Ga", 0.3303, 0.1681, 0.9992], ["Ga", 0.4962, 0.5048, 0.0006], ["Ga", 0.6636, 0.837, 0.9988], ["Ga", 0.498, 0.004, 0.9989], ["Ga", 0.6635, 0.3387, 0.9998], ["Ga", 0.8287, 0.6726, 0.003], ["Ga", 0.8307, 0.1719, 0.9997], ["N", 0.1632, 0.6708, 0.0149], ["N", 0.3301, 0.0016, 0.0138], ["N", 0.1638, 0.1658, 0.0146], ["N", 0.3305, 0.5016, 0.0155], ["N", 0.4975, 0.8372, 0.0134], ["N", 0.4953, 0.3353, 0.0138], ["N", 0.6617, 0.6722, 0.0155], ["N", 0.8302, 0.0034, 0.0139], ["N", 0.664, 0.1717, 0.0139], ["N", 0.8279, 0.5039, 0.0152], ["N", 0.9985, 0.8381, 0.0149], ["N", 0.9977, 0.3362, 0.0146], ["Ga", 0.1668, 0.6676, 0.0583], ["Ga", 0.3331, 0.0001, 0.0578], ["Ga", 0.1666, 0.1662, 0.0585], ["Ga", 0.3336, 0.5008, 0.0587], ["Ga", 0.4998, 0.8339, 0.0576], ["Ga", 0.4993, 0.3335, 0.0579], ["Ga", 0.6655, 0.6677, 0.0587], ["Ga", 0.8325, 0.0001, 0.058], ["Ga", 0.6661, 0.1671, 0.0579], ["Ga", 0.8325, 0.5, 0.0587], ["Ga", 0.0007, 0.8343, 0.0586], ["Ga", 0.9994, 0.3334, 0.0584], ["N", 0.0, 0.5, 0.0727], ["N", 0.1667, 0.8333, 0.0727], ["N", 0.0, 0.0, 0.0727], ["N", 0.1667, 0.3333, 0.0727], ["N", 0.3333, 0.6667, 0.0727], ["N", 0.3333, 0.1667, 0.0727], ["N", 0.5, 0.5, 0.0727], ["N", 0.6667, 0.8333, 0.0727], ["N", 0.5, 0.0, 0.0727], ["N", 0.6667, 0.3333, 0.0727], ["N", 0.8333, 0.6667, 0.0727], ["N", 0.8333, 0.1667, 0.0727], ["Ga", 0.0, 0.5, 0.1167], ["Ga", 0.1667, 0.8333, 0.1167], ["Ga", 0.0, 0.0, 0.1167], ["Ga", 0.1667, 0.3333, 0.1167], ["Ga", 0.3333, 0.6667, 0.1167], ["Ga", 0.3333, 0.1667, 0.1167], ["Ga", 0.5, 0.5, 0.1167], ["Ga", 0.6667, 0.8333, 0.1167], ["Ga", 0.5, 0.0, 0.1167], ["Ga", 0.6667, 0.3333, 0.1167], ["Ga", 0.8333, 0.6667, 0.1167], ["Ga", 0.8333, 0.1667, 0.1167], ["N", 0.1667, 0.6667, 0.1311], ["N", 0.3333, 1.0, 0.1311], ["N", 0.1667, 0.1667, 0.1311], ["N", 0.3333, 0.5, 0.1311], ["N", 0.5, 0.8333, 0.1311], ["N", 0.5, 0.3333, 0.1311], ["N", 0.6667, 0.6667, 0.1311], ["N", 0.8333, 1.0, 0.1311], ["N", 0.6667, 0.1667, 0.1311], ["N", 0.8333, 0.5, 0.1311], ["N", 0.0, 0.8333, 0.1311], ["N", 1.0, 0.3333, 0.1311], ["Ga", 0.1667, 0.6667, 0.1751], ["Ga", 0.3333, 1.0, 0.1751], ["Ga", 0.1667, 0.1667, 0.1751], ["Ga", 0.3333, 0.5, 0.1751], ["Ga", 0.5, 0.8333, 0.1751], ["Ga", 0.5, 0.3333, 0.1751], ["Ga", 0.6667, 0.6667, 0.1751], ["Ga", 0.8333, 1.0, 0.1751], ["Ga", 0.6667, 0.1667, 0.1751], ["Ga", 0.8333, 0.5, 0.1751], ["Ga", 0.0, 0.8333, 0.1751], ["Ga", 1.0, 0.3333, 0.1751], ["N", 0.0, 0.5, 0.1895], ["N", 0.1667, 0.8333, 0.1895], ["N", 0.0, 0.0, 0.1895], ["N", 0.1667, 0.3333, 0.1895], ["N", 0.3333, 0.6667, 0.1895], ["N", 0.3333, 0.1667, 0.1895], ["N", 0.5, 0.5, 0.1895], ["N", 0.6667, 0.8333, 0.1895], ["N", 0.5, 0.0, 0.1895], ["N", 0.6667, 0.3333, 0.1895], ["N", 0.8333, 0.6667, 0.1895], ["N", 0.8333, 0.1667, 0.1895], ["Ga", 0.0, 0.5, 0.2334], ["Ga", 0.1667, 0.8333, 0.2334], ["Ga", 0.0, 0.0, 0.2334], ["Ga", 0.1667, 0.3333, 0.2334], ["Ga", 0.3333, 0.6667, 0.2334], ["Ga", 0.3333, 0.1667, 0.2334], ["Ga", 0.5, 0.5, 0.2334], ["Ga", 0.6667, 0.8333, 0.2334], ["Ga", 0.5, 0.0, 0.2334], ["Ga", 0.6667, 0.3333, 0.2334], ["Ga", 0.8333, 0.6667, 0.2334], ["Ga", 0.8333, 0.1667, 0.2334], ["N", 0.1667, 0.6667, 0.2478], ["N", 0.3333, 1.0, 0.2478], ["N", 0.1667, 0.1667, 0.2478], ["N", 0.3333, 0.5, 0.2478], ["N", 0.5, 0.8333, 0.2478], ["N", 0.5, 0.3333, 0.2478], ["N", 0.6667, 0.6667, 0.2478], ["N", 0.8333, 1.0, 0.2478], ["N", 0.6667, 0.1667, 0.2478], ["N", 0.8333, 0.5, 0.2478], ["N", 0.0, 0.8333, 0.2478], ["N", 1.0, 0.3333, 0.2478], ["H", 0.3333, 1.0, 0.2708], ["H", 0.1667, 0.1667, 0.2708], ["H", 0.3333, 0.5, 0.2708], ["H", 0.5, 0.8333, 0.2708], ["H", 0.6667, 0.6667, 0.2708], ["H", 0.6667, 0.1667, 0.2708], ["H", 0.8333, 0.5, 0.2708], ["H", 0.0, 0.8333, 0.2708], ["H", 1.0, 0.3333, 0.2708], ["O", 0.5096, 0.4015, 0.836], ["Hf", 0.1742, 0.6687, 0.697], ["N", 0.6518, 0.3022, 0.7761], ["Hf", 0.2497, 0.6861, 0.8771], ["N", 0.809, 0.6557, 0.8483], ["O", 0.0243, 0.1449, 0.7229], ["O", 0.4915, 0.0284, 0.9576], ["O", 0.9992, 0.3316, 0.8444], ["O", 0.182, 0.4857, 0.7209], ["O", 0.2956, 0.7125, 0.7784], ["N", 0.9742, 0.014, 0.7919], ["O", 0.4596, 0.7737, 0.8958], ["O", 0.8703, 0.6351, 0.9123], ["O", 0.9839, 0.0008, 0.9576], ["Hf", 0.0007, 0.2066, 0.8072], ["O", 0.8137, 0.1638, 0.9582], ["O", 0.1426, 0.9056, 0.7801], ["Sc", 0.8409, 0.99, 0.7033], ["N", 0.5086, 0.6553, 0.7217], ["Hf", 0.6772, 0.649, 0.6938], ["O", 0.6649, 0.8512, 0.9563], ["O", 0.1208, 0.7345, 0.8187], ["O", 0.8216, 0.6938, 0.9621], ["O", 0.1975, 0.5104, 0.9016], ["O", 0.6647, 0.357, 0.9579], ["Sc", 0.4238, 0.7032, 0.818], ["Hf", 0.6457, 0.6955, 0.7587], ["O", 0.3389, 0.2034, 0.776], ["N", 0.7828, 0.1401, 0.791], ["Sc", 0.0901, 0.6863, 0.7688], ["O", 0.5034, 0.5078, 0.6691], ["O", 0.5805, 0.8152, 0.7811], ["Hf", 0.5128, 0.3201, 0.7464], ["O", 0.3094, 0.1557, 0.9573], ["O", 0.4896, 0.1291, 0.9037], ["O", 0.3722, 0.8399, 0.8437], ["Sc", 0.0051, 0.3153, 0.6984], ["O", 0.5175, 0.5292, 0.9596], ["O", 0.8936, 0.0516, 0.8451], ["Hf", 0.1824, 0.1956, 0.9288], ["O", 0.5975, 0.6212, 0.9062], ["O", 0.705, 0.349, 0.671], ["O", 0.1488, 0.8484, 0.9578], ["O", 0.0531, 0.4754, 0.7849], ["O", 0.3318, 0.1426, 0.6701], ["O", 0.4946, 0.9833, 0.6706], ["Sc", 0.0396, 0.0343, 0.8719], ["Hf", 0.7122, 0.1843, 0.7494], ["Hf", 0.8333, 0.5014, 0.8773], ["O", 0.6564, 0.987, 0.7275], ["N", 0.0205, 0.6601, 0.7247], ["Hf", 0.505, 0.8263, 0.6951], ["O", 0.1536, 0.2866, 0.7757], ["O", 0.6798, 0.8318, 0.672], ["O", 0.7686, 0.7504, 0.7964], ["O", 0.6155, 0.7905, 0.8411], ["O", 0.2849, 0.8614, 0.8995], ["O", 0.1804, 0.01, 0.7215], ["Hf", 0.1339, 0.0927, 0.7607], ["O", 0.8465, 0.6617, 0.6724], ["Sc", 0.4573, 0.8791, 0.7603], ["N", 0.1739, 0.8312, 0.6744], ["Sc", 0.4922, 0.694, 0.9336], ["Hf", 0.6717, 0.5271, 0.9359], ["N", 0.3497, 0.834, 0.7202], ["Sc", 0.9968, 0.5149, 0.8238], ["Sc", 0.3503, 0.3496, 0.8056], ["O", 0.0382, 0.5857, 0.8691], ["N", 0.3061, 0.2887, 0.893], ["O", 0.177, 0.3279, 0.6716], ["O", 0.1621, 0.3236, 0.9604], ["N", 0.7701, 0.3875, 0.8359], ["Hf", 0.9717, 0.8185, 0.8109], ["Hf", 0.4639, 0.2747, 0.8734], ["N", 0.3136, 0.6422, 0.958], ["Sc", 0.5084, 0.9673, 0.8795], ["Hf", 0.1393, 0.4813, 0.9433], ["Hf", 0.6384, 0.1878, 0.8146], ["O", 0.3389, 0.3189, 0.7203], ["N", 0.8072, 0.7998, 0.7253], ["Hf", 0.2871, 0.9403, 0.8196], ["O", 0.9992, 0.9851, 0.6738], ["N", 0.0091, 0.1809, 0.9019], ["Hf", 0.3226, 0.995, 0.9329], ["O", 0.1455, 0.0032, 0.9111], ["O", 0.3786, 0.5338, 0.7936], ["Sc", 0.0071, 0.8201, 0.7027], ["O", 0.5722, 0.4946, 0.775], ["O", 0.4345, 0.1196, 0.8427], ["N", 0.3443, 0.6572, 0.6727], ["O", 0.6674, 0.0846, 0.8502], ["Hf", 0.9748, 0.824, 0.9318], ["O", 0.2827, 0.5642, 0.847], ["O", 0.8248, 0.3262, 0.8995], ["Sc", 0.6756, 0.205, 0.9321], ["Hf", 0.3508, 0.4912, 0.6979], ["Sc", 0.2221, 0.498, 0.7662], ["Hf", 0.8521, 0.1902, 0.8735], ["Sc", 0.752, 0.9331, 0.8088], ["O", 0.86, 0.3251, 0.7245], ["Hf", 0.3555, 0.0062, 0.6984], ["O", 0.8647, 0.1528, 0.6736], ["O", 0.1197, 0.9528, 0.8414], ["O", 0.6615, 0.4878, 0.7195], ["Sc", 0.1807, 0.1597, 0.6923], ["Sc", 0.1926, 0.3725, 0.869], ["O", 0.6973, 0.0478, 0.9059], ["Hf", 0.7113, 0.7389, 0.8726], ["O", 0.1839, 0.2512, 0.834], ["O", 0.0109, 0.4873, 0.6735], ["N", 0.8654, 0.8861, 0.9004], ["O", 0.5133, 0.1482, 0.7277], ["Hf", 0.8277, 0.0138, 0.9319], ["O", 0.9012, 0.613, 0.7912], ["O", 0.6324, 0.4065, 0.8973], ["Hf", 0.7071, 0.5101, 0.8108], ["O", 0.4605, 0.0082, 0.792], ["O", 0.9896, 0.5008, 0.9605], ["Sc", 0.8304, 0.4728, 0.7005]]}, "definitions": "The barrier for holes is the channel's valence edge less the insulator's, and that for electrons is the insulator's conduction edge less the channel's. By our own rule, the glass's valence edge passes over one filled level for every 20 anions, which in oxides usually puts it 0.2 to 0.7 eV under the highest, and with nitrogen can put it further. Its conduction edge passes over up to as many empty levels that are spread over fewer than ten atoms.", "run_times": ["r²SCAN and HSE06 on the channel's crystal (4 atoms): 11 s on 16 vCPUs (Intel Xeon).", "melt, quench and vibrations of the glass with PET-MAD, 6 runs (105 atoms): 1,985 to 2,296 s each on 4 vCPUs (AMD EPYC).", "r²SCAN relaxation of the glass in the DFT code, 6 runs (105 atoms): 165 to 854 s each on 16 vCPUs (AMD EPYC, Intel Xeon).", "levels of the glass in the DFT code, once with HSE06 and twice with dielectric-dependent PBE0, 6 runs (105 atoms): 443 to 799 s each on 16 vCPUs (AMD EPYC, Intel Xeon).", "melt and quench of the insulator on the channel with PET-MAD, 10 runs (287 atoms): 928 to 1,371 s each on 16 vCPUs (AMD EPYC, Intel Xeon).", "r²SCAN relaxation of the stack in the DFT code, 10 runs (377 atoms): 457 to 1,034 s each on 16 vCPUs (AMD EPYC, Intel Xeon)."]}